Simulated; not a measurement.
{"formula": "Rh3IrSn4", "space_group": "Pm", "property": "relaxed structure and formation energy", "method": {"name": "r²SCAN", "program": "our DFT code", "known_error": "On alloys and other crystals with few anions or none in our tests, it missed measured formation enthalpies by 0.05 eV per atom and volumes by 1.5% on average. Its competing phases and elements may have used any of our builds. Put on one zero, their energies agreed within 0.13 meV per atom in nine of ten, but about one magnetic run in fifty ended in another state."}, "notes": ["A learned potential took the relaxation's first steps, and DFT finished it. No distortion of lower symmetry was looked for, except any that an order of spins or orbitals brings, so the crystal may be unstable against one.", "The values with spin–orbit coupling rest on a further run, with no atom moved. All the others leave it out. In our tests on six compounds, our DFT code and VASP differed by 0.01 eV per atom on average in the coupling's effect on the formation energy.", "The hull is built from a list of measured and predicted phases of these elements, in the same method. Most of those were relaxed by a learned potential and then loosely by DFT, which in a few left the potential's cell as it was.", "In our tests the cohesive energies of 22 transition metals missed by 0.4 eV per atom on average, and a compound carries its elements' errors in proportion.", "The states at the Fermi level are averaged over about 0.1 eV.", "A label such as Rh1 counts that element's sites, in the structure's order.", "The formation energy is relative to fcc Rh, fcc Ir and grey Sn.", "Our list of phases has no other structure of this formula, so none was compared.", "r²SCAN puts grey tin, the reference for Sn, about 0.1 eV per atom too far below white tin, the metal (against the real difference in Mehl et al., arXiv:2010.07168). So a metal's formation energy can be about 0.1 eV too high for each Sn atom, as our fit to measured intermetallics also finds, with a wide scatter. That changes its energy above the hull only where elemental Sn is a competing phase."], "values": {"formation_energy_eV_per_atom": -0.43, "energy_above_hull_meV_per_atom": 1, "cohesive_energy_eV_per_atom": 4.99, "band_gap_eV": 0.0, "states_at_fermi_level_per_eV_per_atom": 0.39, "unenhanced_sommerfeld_coefficient_mJ_per_K2_per_mol_of_atoms": 0.92, "density_g_per_cm3": 10.71, "volume_Å3_per_atom": 18.91, "magnetic_order": "none", "formation_energy_with_spin_orbit_eV_per_atom": -0.42, "band_gap_with_spin_orbit_eV": 0.0, "states_at_fermi_level_with_spin_orbit_per_eV_per_atom": 0.4, "dimensions_of_bonding": 3, "is_polar": true, "nearest_neighbours_Å": {"Rh–Sn": 2.65, "Ir–Sn": 2.67}, "neighbours": {"Rh1 and Rh2": "6 Sn at 2.65 to 2.70 Å and 2 Rh at 2.91 Å", "Rh3": "6 Sn (3 at 2.67, 2 at 2.70 and 1 at 2.71 Å) and 2 Ir at 2.91 Å", "Ir": "6 Sn (3 at 2.67 and 3 at 2.70 Å) and 2 Rh at 2.91 Å", "Sn1": "4 Rh (1 at 2.65, 2 at 2.67 and 1 at 2.70 Å) and 2 Ir at 2.70 Å", "Sn2": "4 Rh (1 at 2.66 and 3 at 2.70 Å), 2 Ir at 2.67 Å and 2 Sn at 3.38 Å", "Sn3": "5 Rh (2 at 2.66, 1 at 2.67 and 2 at 2.69 Å), 1 Ir at 2.70 Å and 2 Sn at 3.38 Å", "Sn4": "5 Rh (2 at 2.67, 2 at 2.69 and 1 at 2.71 Å) and 1 Ir at 2.67 Å"}, "shortest_distances_of_other_pairs_Å": {"Ir–Ir": 3.93}, "lowest_mixture_of_other_formulas": [{"formula": "RhSn", "space_group": "Pnma", "share_of_atoms": 0.5, "formation_energy_eV_per_atom": -0.488, "structure_is_by_analogy": true}, {"formula": "RhIrSn2", "space_group": "P2_1/c", "share_of_atoms": 0.5, "formation_energy_eV_per_atom": -0.374, "structure_is_from": "our own calculations"}], "energy_above_that_mixture_meV_per_atom": 1}, "structure": {"cell": {"a": 5.781, "b": 3.927, "c": 6.665, "beta": 89.98}, "sites": [["Rh", "1a", 0, 0, 0], ["Rh", "1a", 0.4997, 0, 0.0529], ["Rh", "1b", 0.5125, 0.5, 0.5008], ["Ir", "1b", 0.0128, 0.5, 0.5517], ["Sn", "1a", 0.2896, 0, 0.6909], ["Sn", "1a", 0.7909, 0, 0.3615], ["Sn", "1b", 0.2221, 0.5, 0.1888], ["Sn", "1b", 0.7229, 0.5, 0.8639]], "relaxed_in": "r²SCAN", "before_relaxation": {"source": "a guess, made by putting other elements into another crystal's structure, and relaxing or resizing it with learned potentials", "space_group": "Pm", "cell": {"a": 5.792, "b": 3.923, "c": 6.565, "beta": 90.04}, "sites": [["Rh", "1a", 0, 0, 0], ["Rh", "1a", 0.4991, 0, 0.0832], ["Rh", "1b", 0.5155, 0.5, 0.5023], ["Ir", "1b", 0.0155, 0.5, 0.5828], ["Sn", "1a", 0.306, 0, 0.7045], ["Sn", "1a", 0.807, 0, 0.3784], ["Sn", "1b", 0.2082, 0.5, 0.2033], ["Sn", "1b", 0.7094, 0.5, 0.8827]]}}, "notes_on_the_results": {"notes": ["The RhSn in the mixture lies 27 meV per atom below a measured form, which is in space group P2_13 (COD 1538742).", "No lower state came from starting with parallel spins."]}, "run_times": {"relaxation_and_ground_state": ["The learned potential PET-MAD, first guess at the structure, which DFT may not use (8 atoms): 11 s on 4 vCPUs (Intel Xeon).", "Our DFT code, r²SCAN single point, 4 runs (8 atoms): from 14 s (210 k-points, light settings) to 26 s (210 k-points, spin-polarised, light settings) on 4 vCPUs (AMD EPYC), summing to 77 s.", "Our DFT code, r²SCAN single point (8 atoms, 600 k-points): 12 s on 16 vCPUs (AMD EPYC).", "Our DFT code, r²SCAN relaxation, 2 runs (8 atoms): 21 s (240 k-points, 7 steps) and 28 s (600 k-points, 6 steps) on 16 vCPUs (AMD EPYC).", "Our DFT code, r²SCAN single point with band energies (8 atoms, 280 k-points, bands at 395 k-points): 16 s on 16 vCPUs (AMD EPYC).", "Our DFT code, r²SCAN single point with density of states (8 atoms, 144 k-points, 1,152-point k-mesh for the density of states): 13 s on 16 vCPUs (AMD EPYC).", "Our DFT code, r²SCAN+SOC single point with density of states (8 atoms, 144 k-points, 1,152-point k-mesh for the density of states): 50 s on 16 vCPUs (AMD EPYC).", "Together these used 43 vCPU-minutes."]}}